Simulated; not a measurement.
{"fragment": "SiHF3", "formula": "SiHF3", "face": "TaSi₂(10-12)", "about": "Part of a network of reactions for the thermal atomic layer deposition of TaSi2 on itself. The slab was cut from the crystal at rev-vdW-DF2's lattice (a = 4.800, c = 6.586 Å), and is 7.6 Å thick, with its lowest 52% of atoms held and Si outermost. In rev-vdW-DF2 it had the lowest surface energy of 24 endings of 6 low-index faces that aren't polar, each in its smallest cell, at chemical potentials midway between those of the film's equilibria with its two neighbouring solids. In rev-vdW-DF2's tests of this slab with Cl, CO and an adatom, a finer k-mesh than the energies' moved an energy of adsorption by up to 0.009 eV (0.6%), a wider cell (where the site was the same) by 0.01 eV (0.7%), and more held layers by 0.06 eV (3.8%), where the percentages are of those energies' mean size.", "method": "Plane-wave PAW DFT. rev-vdW-DF2 made the structures and vibrations, from starts that learned potentials proposed, and r²SCAN+rVV10, optB88-vdW and RPBE are single points on those structures. optB88-vdW is close kin to rev-vdW-DF2, so their agreement shows little, and RPBE has no dispersion, so it binds large fragments too weakly. A star marks what is adsorbed. Each fragment is alone in its cell on a clean face, where a film that grows is crowded and rough. Energies are electronic, with no zero-point energy unless they say so. The slab is Ta27Si60, with its lowest 45 atoms held, in a cell of 1.53 nm² by 25 Å, with a dipole correction. Its k-mesh is 2×2 shifted for structures and 3×3 shifted for energies, which are extrapolated from a Gaussian smearing of 0.2 eV. Each energy had a search for lower electronic states. rev-vdW-DF2's also tested for a magnet, and the other methods have spin only where it found one. Free molecules and solids were relaxed in rev-vdW-DF2 too, in cells and meshes of their own, and each method has one cutoff for them and the slab. Atoms count as bonded within 1.22 times the sum of their covalent radii plus 0.1 Å, and hollows of different stacking aren't told apart. Wavenumbers are with the slab held still, so by the reduced mass the stretch of a bond to one of its atoms is too low, by up to about half where that atom is much the lighter.", "search": "The learned potential PET-MAD relaxed 56 starts, which were made by bringing the free molecule down onto the face, and as that could put its centre on the slab, 48 more that were docked. It then tried 32 changes to the lowest. Another learned potential relaxed 96 more starts. DFT relaxed 5 of the proposed structures.", "known_errors": ["Against 9 binding energies of H, O and small molecules on Ru, Rh and Ir, derived from measurements, the mean absolute error was 0.33 eV (29% of the mean size) in rev-vdW-DF2, 0.49 (43%) in r²SCAN+rVV10, 0.33 (29%) in optB88-vdW and 0.29 (25%) in RPBE. In rev-vdW-DF2, all of them were too strong. RPBE's error is mostly that of NH₃ and two alkanes, which it binds too weakly or not at all. In rev-vdW-DF2, 7 differences between them of over 0.2 eV (0.61 on average) were 25% off, and 100% had the right sign. So rev-vdW-DF2 missed our pass mark (0.2 eV and 25%, with differences under 50% off and 85% right in sign). Trends between faces are barely tested. No measured case had a halogen, a precursor or a large ligand, or was on Mo or a compound.", "A random 75 early fragments were searched again, about three times as hard and from another seed. In rev-vdW-DF2 that found a state over 0.1 eV lower (3% of a mean formation energy) in 6 of them, by at most 0.8 eV. The larger ones among them had had about 50 to 65 starts on PET-MAD, where later ones have 112."], "first_starts_that_became_something_else_on_PET-MAD": {"SiF3* + H*": 2}, "adsorption_energy_eV": {"reaction": "SiHF3(g) → SiHF3*", "rev-vdW-DF2": -0.24, "r²SCAN+rVV10": -0.27, "optB88-vdW": -0.31, "RPBE": 0.07, "range": "0.38 eV, 171% of their mean size (0.07 eV without RPBE)", "signs": "differ, but only by RPBE's"}, "formation_energy_eV": {"reaction": "3 HF(g) + SiH4(g) → SiHF3* + 3 H2(g)", "rev-vdW-DF2": -4.15, "r²SCAN+rVV10": -4.42, "optB88-vdW": -4.38, "RPBE": -3.45, "range": "0.97 eV, 24% of their mean size (0.27 eV without RPBE)", "signs": "agree"}, "desorption": {"about": "Whole, by detailed balance with an ideal gas, assuming that every collision sticks with no barrier, on 15 sites a nm². It may react sooner. The adsorbate's atoms vibrate harmonically on a rigid slab, with imaginary modes and those under 50 cm⁻¹ raised to that, which understates the entropy of what is loosely bound.", "°C": [200, 300, 400], "rev-vdW-DF2_zero_point_change_on_adsorbing_eV": 0.02, "free_energy_of_adsorption_at_10_Pa_eV": {"rev-vdW-DF2": [0.86, 1.07, 1.28], "r²SCAN+rVV10": [0.83, 1.04, 1.25], "optB88-vdW": [0.79, 1.0, 1.21]}, "log10_rate_constant_per_s": {"rev-vdW-DF2": [13.1, 13.3, 13.5], "r²SCAN+rVV10": [12.8, 13.1, 13.2], "optB88-vdW": [12.3, 12.7, 12.9], "range": [0.8, 0.6, 0.6]}, "unbound_at_this_structure_or_too_weakly_bound_for_a_rate_in": ["RPBE"]}, "in_rev-vdW-DF2": {"bonded": "no bond to the slab", "bonds_to_the_slab_Å": "none, and the nearest contact is 3.41 Å", "own_bonds_Å": {"F1–Si2": 1.59, "Si2–H3": 1.47, "Si2–F4": 1.58, "Si2–F5": 1.59}, "bader_charge_e": -0.05, "bader_charges_e": {"F1": -0.86, "Si2": 3.15, "H3": -0.64, "F4": -0.84, "F5": -0.86}, "work_function_eV": {"clean": 4.94, "with_it": 5.01}, "largest_move_of_a_slab_atom_Å": 0.01, "wavenumbers_cm-1": "17 18 31 36 39 42 288 291 396 796 798 806 933 948 2295", "poses_and_their_eV_above_it_on_the_structures_mesh": [["no bond to the slab", 0.0], ["no bond to the slab", 0.05]], "structure_Å": "F1 0.00 0.00 2.60; Si2 -0.38 -1.45 3.13; H3 0.58 -2.45 2.68; F4 -0.44 -1.39 4.71; F5 -1.85 -1.78 2.60"}, "doubts": ["Some of these results are doubtful; see the notes after them."], "notes_on_the_results": {"doubts": ["In DFT 2 of its 5 starts didn't stay whole, and the lowest of those became SiF3* + H*, so this minimum may be a high and short-lived one, whose energy is no guide to how strongly the face binds it."]}, "run_times": ["a search for a fragment's poses with the learned potential PET-MAD (92 atoms): 400 s on 16 vCPUs (AMD EPYC).", "relaxations with a learned potential, and not DFT (92 atoms): 11 s on one shared H100.", "rev-vdW-DF2 relaxation of a slab, 6 runs (87 to 92 atoms): 36 to 227 s each on 16 vCPUs (AMD EPYC).", "rev-vdW-DF2 single point on a slab, with a search for lower electronic states, 3 runs (87 to 92 atoms): 24 to 328 s each on 16 vCPUs (AMD EPYC).", "r²SCAN+rVV10 single point on a slab, with a search for lower electronic states, 2 runs (87 to 92 atoms): 135 to 203 s each on 16 vCPUs (AMD EPYC).", "optB88-vdW single point on a slab, with a search for lower electronic states, 2 runs (87 to 92 atoms): 43 to 59 s each on 16 vCPUs (AMD EPYC).", "RPBE single point on a slab, with a search for lower electronic states, 2 runs (87 to 92 atoms): 48 to 52 s each on 16 vCPUs (AMD EPYC).", "rev-vdW-DF2 force constants of an adsorbate by finite differences in the DFT code (92 atoms): 453 s on 16 vCPUs (AMD EPYC)."]}